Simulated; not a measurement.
{"formula": "CaGa2S4", "space_group": "Fddd", "property": "point defect", "of": {"defect": "Gd on Ca's site", "site": ["Ca", "8a", 0.125, 0.125, 0.125]}, "method": {"name": "r²SCAN supercell at one k-point, searched from several starting structures in PBEsol, corrected for its size, and set against HSE06's band edges, with the 4f electrons of Gd held in the core, as many as Gd³⁺ has, but put in the valence for a final correction to the energy", "program": "VASP 6.6.1, with our DFT code for the band edges and the permittivity, and pydefect 0.10.1 for the correction", "known_error": "This sort of defect wasn't checked systematically, but donors' levels deeper than 0.1 eV were 0.4 eV from measured ones on average, and anion vacancies' 0.6 eV; any level at which the 4f shell of Gd gains or loses an electron is missing, and so is any charge that needs one; formation energies were 0.5 eV off for Schottky and Frenkel pairs, nearly all in halides, and a like calculation of neutral oxygen vacancies was 0.8 eV off. The correction for Gd's 4f electrons hasn't been checked against measurement."}, "notes": ["The remaining notes are on the crystal's structure and ground state.", "The gap in r²SCAN is typically 20 to 30% too narrow, by our tests."], "caution": "Some of these results are doubtful; see the notes after them.", "values": {"host_band_gap_eV": 3.95, "stable_charges": [1, 0, -1, -3], "transition_levels": [{"charges": "+1/0", "above_valence_band_eV": 3.19, "below_conduction_band_eV": 0.76}, {"charges": "0/-1", "above_valence_band_eV": 3.6, "below_conduction_band_eV": 0.35}, {"charges": "-1/-3", "above_valence_band_eV": 3.81, "below_conduction_band_eV": 0.14}], "formation_energy_with_fermi_level_at_valence_band_top_eV": {"+1": -1.82, "0": 1.37, "-1": 4.97, "-3": 12.6}, "formation_energy_with_fermi_level_in_mid_gap_eV": 0.15, "growth_for_these_energies": {"favours_the_defect": "most", "chemical_potentials_from_elements_at_0_K_eV": {"Gd": -4.52, "Ca": -4.22}, "in_equilibrium_with": ["solid Ga₂S₃ from the Materials Project", "solid GaS from the Materials Project", "solid Gd₃GaS₆ (structure by analogy)"]}, "unpaired_electrons_outside_4f_shells": {"+1": 0, "0": 1, "-1": 0, "-3": 0}, "capture_of_a_carrier": {"charge_before": 0, "captures": "hole", "zero_phonon_line_eV": 3.19, "relaxation_energy_eV": 0.2, "mean_phonon_energy_meV": null, "huang_rhys_factor": null, "classical_barrier_to_nonradiative_capture_eV": null, "emission_peak_if_radiative_eV": 2.99, "emission_width_at_300_K_eV": 0.24}}, "structure": {"origin_choice": 2, "cell": {"a": 12.15, "b": 20.129, "c": 20.23}, "sites": [["Ca", "8a", 0.125, 0.125, 0.125], ["Ca", "8b", 0.125, 0.125, 0.625], ["Ca", "16g", 0.125, 0.125, 0.3728], ["Ga", "32h", 0.0861, 0.3043, 0.2498], ["Ga", "32h", 0.1243, 0.2617, 0.7507], ["S", "32h", 0.0008, 0.3439, 0.4986], ["S", "32h", 0.0015, 0.2502, 0.6653], ["S", "32h", 0.0014, 0.0002, 0.9147], ["S", "32h", 0.0158, 0.0814, 0.7512]], "relaxed_in": "r²SCAN", "starting_structure": "a calculated one from the Materials Project"}, "ground_state": {"method": "r²SCAN", "program": "our DFT code", "energy_above_hull_meV_per_atom": 0, "magnetic_order": "none"}, "notes_on_the_results": {"notes": ["Charges from +1 to −3 were calculated, in a supercell of 56 atoms whose images lie 11.8 Å apart. There, at one mean-value k-point, away from Γ, VASP relaxed 23 defect structures with PBEsol, and then, with r²SCAN, the best at each charge that the defect held. A relaxation stops, often at its first step in the second functional, once it is predicted to gain under 4 meV more in the first or 8 meV in the second, and that gain is counted. One that runs out of steps may have up to 50 meV left. The size correction (after Kumagai and Oba) uses a static permittivity of 8.9 to 11.3 by axis. Of three sites it is on the one that is lowest at a charge of +1, by 0.01 and 0.02 eV in PBEsol. Its other charges were started only there, and on another site its levels may differ.", "Aligned by the mean electrostatic potential, HSE06's valence-band top lies 0.39 eV below r²SCAN's, and its conduction-band bottom 0.34 eV above r²SCAN's, whose gap is 3.22 eV with the supercell's settings. Unless it is said below, a deep level stays put while those edges move, so its depth changes by that edge's shift.", "The level (−1/−3) takes more than one electron at once (negative U), and there the charge −2 lies 0.49 eV higher.", "At a charge of +1, it has 8 S at 2.93 to 2.97 Å, where Ca had 8 S at 3.00 to 3.06 Å. At a charge of 0, with one unpaired electron and 53% of the atoms' spin on one Gd, it has 8 S at 2.96 to 2.99 Å, where Ca had 8 S at 3.00 to 3.06 Å. At a charge of −1, it has 8 S at 2.76 to 3.01 Å, where Ca had 8 S at 3.00 to 3.06 Å. At a charge of −3, it has 8 S at 2.78 to 3.19 Å, where Ca had 8 S at 3.00 to 3.06 Å, and lies 0.3 Å off the site.", "At a charge of 0 the defect can capture a hole from the valence-band top, which frees 3.19 eV. The atoms then move, by 1.1 amu^½ Å in mass-weighted distance, and give 0.20 eV to phonons, so the emission peaks at 2.99 eV. Of that relaxation, 0.15 eV is the correction for the cell's size, mostly for the ions' polarisation beyond it. The motion and its forces are only those within the cell. They relax too little within the cell for the phonons' energy to be told from noise, but by a classical estimate the band is 0.24 eV wide at half its height at 300 K. As it came, that energy is 32 meV, for a Huang–Rhys factor of 6.2, which is only for information. The two states' parabolas cross 11.2 eV up, which is the classical barrier to capture without light. Any error in HSE06's gap passes into these energies. This isn't the light of a transition within Gd's own d or f shells, which wasn't calculated. With so little relaxation the barrier can't be told from noise either. In our tests in GaN, this method's emission peaks were 0.15 to 0.9 eV too low.", "The 4f electrons of Gd are held in the core, so any band edge, level or trapping that they would bring is left out. But the competing phases have those electrons in the valence. So VASP repeated the finished supercell that way at charges of +1, 0, −1 and −3, with the atoms held and seven more unpaired electrons, and likewise the ferromagnetic metal. That moved the formation energy by +0.15 eV at +1, +0.03 eV at 0, +0.13 eV at −1 and +0.13 eV at −3, which the energies and levels here include. The change wasn't calculated at a charge of −2, where Gd's share of the defect's electrons, or of their spin, may differ. An energy or a crossing that is quoted there borrows another charge's change. That matters most where Gd has an unpaired electron, which may gain a few tenths of an eV by aligning with the 4f spin. Each charge's spin and structure were chosen with the 4f electrons still in the core. That near the conduction-band bottom, and at so high a charge, (−1/−3) may not lie in the gap at all, given the error of the correction for the cell's size.", "These numbers aren't settled, and are only for information. With the Fermi level at the valence-band top, the formation energy came out at roughly 9.28 eV at a charge of −2.", "With the Fermi level less than 1.82 eV above the valence-band top its energy is below zero, so it would form until it had pushed the Fermi level back.", "The level (−1/−3) lies inside r²SCAN's own conduction band, and would leave the gap if it moved with that edge to HSE06's. By this method, the last electron at a charge of −3 is bound hardly more deeply, if at all, than one that traps itself in the perfect crystal, which gains perhaps 0.17 eV with its self-interaction avoided. So it may belong or pass to the host, and that charge may not be stable. Only the nearest neighbours are listed, so longer bonds may be left out. HSE06 often makes so wide a gap too narrow, by a few tenths of an eV or, in the widest, by over 2 eV, so levels may lie further from one edge or both than is given, and one just inside the true gap may be missed. The edges' error also passes into the formation energies of charged states, and of those with a shallow or localised carrier."]}, "run_times": {"this_property": ["Our DFT code, r²SCAN single point (56 atoms, 2×2×2 k-mesh): 32 s on 4 vCPUs (AMD EPYC).", "Our DFT code, HSE06 single point with band energies (56 atoms, 4 k-points, bands at 4 k-points): 9.2 min on 32 vCPUs (AMD EPYC).", "Our DFT code, r²SCAN single point with band energies (56 atoms, 3×3×3 k-mesh, bands at 4 k-points): 23 s on 16 vCPUs (AMD EPYC).", "Our DFT code, r²SCAN DFPT Γ-point phonons, permittivity and Born charges with their ground state (56 atoms, 2×2×2 k-mesh, further k-points of its own for the field's response): 4.0 min on 16 vCPUs (AMD EPYC).", "pydefect, finite-size charge corrections, 34 runs: 2 to 3 s each on 4 vCPUs, summing to 81 s.", "Its runs, timed or not, include those on the perfect crystal, and any on an element, but not those behind its hull of competing phases."]}}